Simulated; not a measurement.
{"material": "amorphous Sc₀.₆Sn₀.₄O₁.₇ on 4H-SiC", "family": "amorphous insulators on GaN and silicon carbide", "design": {"channel": "4H-SiC", "host": "Sc", "guest": "Sn", "share": 0.4, "nitrogen": 0}, "what": "one cell of amorphous Sc₀.₆Sn₀.₄O₁.₇", "formula": "Sc24Sn16O68", "method": "Quenched from the melt with the learned potential PET-MAD, which also gave the vibrations, and relaxed with its cell in r²SCAN (our DFT code). The gap with vibrations is from one snapshot, so its difference from the gap at rest is noisy. A gap is at Γ. It passes over one filled level for every 20 anions, and up to as many empty ones that are spread over fewer than ten atoms. The optical permittivity is from r²SCAN in VASP.", "check_against_measurements": {"summary": "Barriers for holes were compared with 18 photoemission values from three groups, mostly of simple oxides on GaN. A change of insulator within one group's values was 0.63 eV off, against 1.03 eV for predicting no change, but among the metal oxides alone it was hardly better than predicting no change. Barriers for electrons failed the same check (1.6 eV off, no better than no change), and oxynitrides, the interface's own dipole and the other properties are unchecked.", "properties": {"barrier for holes": {"bar": "missed, with an error in a change of 0.63 eV, where 0.5 was allowed and predicting no change gives 1.03", "least_change_taken_as_resolved": "0.65 eV"}}, "failed": {"barrier for electrons": "an error in a change of 1.63 eV, against a bar of 0.50 and 1.60 for predicting no change"}}, "known_limit": "Against 12 measured cases on GaN and SiC, ten of this method's conduction edges were within about 0.8 eV, as often high as low. MgO's was about 3 eV too low, and that of an oxide of Al and Ti 1.5 eV too high. So a change in the barrier for electrons between insulators was no better than predicting none.", "caveats": ["By our own rule, a cell is partly crystallised if its cations' strongest Bragg peak is over half a perfect crystal's. Glassy ones have 0.15 to 0.4 of it, and some lie between.", "The hybrid's gaps of these glasses can miss those of real films by about 2 eV either way. Silica's is 9.9 eV against a measured 8.9 (Afanas'ev and Stesmans, 2000), and MgO's barriers on GaN are 2.3 eV for holes and 0.1 for electrons, against a measured 1.2 and 2.8 (Supardan and colleagues, 2019)."], "quench_ps": 13.8, "partly_crystallised": false, "density_g_cm3": 4.53, "optical_permittivity_zz": 3.571, "gap_ev": {"r2scan": 3.094, "hse06": 4.096, "dielectric_dependent_pbe0": 5.121, "dielectric_dependent_pbe0_with_vibrations": 4.856}, "cations": {"Sc": {"anions_around": 5.792, "median_bond_angstrom": 2.118}, "Sn": {"anions_around": 5.625, "median_bond_angstrom": 2.054}}, "largest_force_left_ev_angstrom": 0.022, "structure_from_learned_potential": {"lattice_angstrom": [[11.407, 0.0, 0.0], [0.0, 11.407, 0.0], [0.0, 0.0, 11.407]], "sites_fractional": [["O", 0.1188, 0.8056, 0.2948], ["Sc", 0.0529, 0.8794, 0.4458], ["O", 0.6067, 0.7822, 0.0686], ["O", 0.5483, 0.992, 0.1123], ["Sc", 0.1714, 0.6372, 0.5892], ["Sc", 0.0732, 0.7191, 0.1476], ["O", 0.3303, 0.3786, 0.4412], ["O", 0.2332, 0.8042, 0.4937], ["Sc", 0.6557, 0.3317, 0.0568], ["O", 0.7558, 0.366, 0.4813], ["O", 0.7788, 0.0661, 0.5916], ["Sn", 0.3647, 0.9144, 0.5376], ["Sc", 0.6739, 0.4959, 0.5594], ["O", 0.4144, 0.1376, 0.2263], ["O", 0.5657, 0.1916, 0.9821], ["O", 0.563, 0.3489, 0.2057], ["Sc", 0.7914, 0.9988, 0.763], ["Sc", 0.8233, 0.3168, 0.7859], ["O", 0.6483, 0.8908, 0.3499], ["O", 0.2685, 0.7255, 0.1308], ["O", 0.5593, 0.4003, 0.9156], ["O", 0.0033, 0.6222, 0.9869], ["O", 0.5112, 0.4246, 0.5945], ["O", 0.0258, 0.4065, 0.3886], ["O", 0.4998, 0.2046, 0.4296], ["Sc", 0.6198, 0.8035, 0.8948], ["Sn", 0.7856, 0.979, 0.4317], ["O", 0.3476, 0.5707, 0.9177], ["O", 0.2224, 0.3014, 0.2356], ["O", 0.3816, 0.9265, 0.36], ["O", 0.988, 0.3727, 0.8247], ["O", 0.887, 0.755, 0.1302], ["O", 0.396, 0.1081, 0.8502], ["Sc", 0.4165, 0.1085, 0.056], ["Sn", 0.9104, 0.7756, 0.9468], ["Sn", 0.6763, 0.0538, 0.0021], ["O", 0.5448, 0.5408, 0.3991], ["O", 0.9616, 0.9966, 0.7403], ["O", 0.0929, 0.4773, 0.6177], ["O", 0.9567, 0.0348, 0.431], ["Sn", 0.2421, 0.1214, 0.7585], ["O", 0.1969, 0.9566, 0.8211], ["Sc", 0.6609, 0.527, 0.8708], ["Sn", 0.0842, 0.8632, 0.7208], ["O", 0.347, 0.0807, 0.6148], ["O", 0.8675, 0.8278, 0.4623], ["O", 0.3309, 0.5867, 0.6538], ["O", 0.1639, 0.4255, 0.9776], ["Sn", 0.9806, 0.4527, 0.98], ["Sc", 0.4338, 0.2914, 0.8787], ["O", 0.5569, 0.6706, 0.7823], ["Sn", 0.8511, 0.7298, 0.6099], ["Sc", 0.5407, 0.5187, 0.2192], ["Sc", 0.5054, 0.05, 0.7191], ["O", 0.3685, 0.485, 0.1956], ["O", 0.0548, 0.0909, 0.0978], ["Sc", 0.401, 0.2981, 0.2793], ["Sn", 0.2659, 0.547, 0.0682], ["O", 0.7668, 0.1666, 0.1015], ["Sc", 0.4174, 0.2718, 0.5729], ["O", 0.4584, 0.7315, 0.4984], ["O", 0.2563, 0.5975, 0.4117], ["Sn", 0.4038, 0.5342, 0.5024], ["Sn", 0.3635, 0.7, 0.801], ["O", 0.3166, 0.3012, 0.7376], ["O", 0.1203, 0.9742, 0.5845], ["O", 0.4066, 0.8464, 0.7012], ["Sn", 0.7333, 0.6765, 0.1155], ["Sc", 0.1439, 0.3674, 0.7418], ["O", 0.7989, 0.9202, 0.9461], ["O", 0.6465, 0.5292, 0.0734], ["Sc", 0.1697, 0.2643, 0.0753], ["O", 0.616, 0.9824, 0.843], ["O", 0.1254, 0.552, 0.1848], ["O", 0.4371, 0.8052, 0.9267], ["Sc", 0.571, 0.7864, 0.6365], ["Sc", 0.9852, 0.1061, 0.5972], ["Sn", 0.2922, 0.7578, 0.3242], ["Sc", 0.1772, 0.4428, 0.3245], ["Sc", 0.9195, 0.1715, 0.0224], ["Sc", 0.4321, 0.8331, 0.0935], ["O", 0.3441, 0.2688, 0.0255], ["O", 0.9896, 0.3157, 0.085], ["O", 0.7228, 0.45, 0.7278], ["O", 0.6791, 0.6848, 0.5357], ["Sc", 0.5271, 0.0466, 0.321], ["O", 0.0308, 0.7496, 0.5768], ["O", 0.6966, 0.6318, 0.2763], ["Sn", 0.9359, 0.412, 0.5299], ["O", 0.5427, 0.9535, 0.5662], ["O", 0.1903, 0.7243, 0.75], ["O", 0.7345, 0.831, 0.7052], ["O", 0.0662, 0.8422, 0.0027], ["Sc", 0.6694, 0.2122, 0.509], ["O", 0.9029, 0.271, 0.6287], ["O", 0.3059, 0.9696, 0.0689], ["O", 0.4584, 0.7226, 0.2529], ["O", 0.5647, 0.2016, 0.662], ["Sn", 0.1533, 0.9936, 0.9925], ["O", 0.7594, 0.678, 0.9292], ["O", 0.8071, 0.1536, 0.8662], ["Sn", 0.5921, 0.7271, 0.3784], ["O", 0.6957, 0.1111, 0.366], ["O", 0.8568, 0.561, 0.5716], ["O", 0.1194, 0.2079, 0.666], ["O", 0.9447, 0.7613, 0.7762], ["O", 0.1555, 0.1614, 0.9134], ["O", 0.8018, 0.4059, 0.9532]]}, "structure_after_r2scan": {"lattice_angstrom": [[11.35, -0.105, -0.375], [-0.105, 11.394, 0.315], [-0.375, 0.315, 11.547]], "sites_fractional": [["O", 0.123, 0.8037, 0.2898], ["Sc", 0.0439, 0.8839, 0.4348], ["O", 0.5737, 0.7242, 0.0813], ["O", 0.5726, 0.9564, 0.0316], ["Sc", 0.1529, 0.6454, 0.5906], ["Sc", 0.0887, 0.7008, 0.1474], ["O", 0.3003, 0.3838, 0.4757], ["O", 0.2086, 0.7985, 0.5089], ["Sc", 0.688, 0.3295, 0.0609], ["O", 0.7386, 0.3717, 0.4648], ["O", 0.7895, 0.0878, 0.5964], ["Sn", 0.3121, 0.9428, 0.5662], ["Sc", 0.6626, 0.4951, 0.552], ["O", 0.4572, 0.1027, 0.2216], ["O", 0.5808, 0.1998, 0.9734], ["O", 0.5883, 0.3232, 0.2025], ["Sc", 0.8138, 0.9836, 0.7529], ["Sc", 0.8361, 0.3288, 0.7776], ["O", 0.6199, 0.8871, 0.3911], ["O", 0.2619, 0.7053, 0.0927], ["O", 0.5735, 0.4218, 0.9304], ["O", 0.9986, 0.6186, 0.9933], ["O", 0.5042, 0.4335, 0.6039], ["O", 0.0147, 0.3817, 0.3738], ["O", 0.4847, 0.2144, 0.4306], ["Sc", 0.588, 0.8073, 0.9182], ["Sn", 0.7766, 0.9747, 0.4555], ["O", 0.3495, 0.5498, 0.9124], ["O", 0.238, 0.2937, 0.2425], ["O", 0.3381, 0.9484, 0.3962], ["O", 0.0037, 0.3938, 0.8143], ["O", 0.8926, 0.7494, 0.1365], ["O", 0.4065, 0.1135, 0.8598], ["Sc", 0.4475, 0.0861, 0.0508], ["Sn", 0.9086, 0.7819, 0.9596], ["Sn", 0.6957, 0.0653, 0.9652], ["O", 0.5248, 0.5396, 0.399], ["O", 0.9815, 0.0201, 0.732], ["O", 0.0747, 0.4857, 0.5922], ["O", 0.9498, 0.0336, 0.4455], ["Sn", 0.244, 0.1367, 0.7762], ["O", 0.2, 0.9605, 0.8268], ["Sc", 0.6752, 0.537, 0.8581], ["Sn", 0.0778, 0.8688, 0.7287], ["O", 0.3398, 0.1049, 0.6338], ["O", 0.8627, 0.827, 0.4126], ["O", 0.3085, 0.5774, 0.6606], ["O", 0.1724, 0.4149, 0.9936], ["Sn", 0.9924, 0.4482, 0.9755], ["Sc", 0.4393, 0.3097, 0.9015], ["O", 0.5561, 0.6887, 0.7786], ["Sn", 0.8351, 0.7284, 0.5585], ["Sc", 0.5785, 0.487, 0.2377], ["Sc", 0.5086, 0.063, 0.7241], ["O", 0.407, 0.4712, 0.1819], ["O", 0.0797, 0.0768, 0.109], ["Sc", 0.4184, 0.2718, 0.2362], ["Sn", 0.2809, 0.533, 0.0697], ["O", 0.7829, 0.161, 0.0876], ["Sc", 0.4121, 0.2764, 0.5733], ["O", 0.4405, 0.7236, 0.4975], ["O", 0.2436, 0.6007, 0.4127], ["Sn", 0.3876, 0.5378, 0.5118], ["Sn", 0.3561, 0.6872, 0.7971], ["O", 0.3176, 0.3121, 0.7592], ["O", 0.1356, 0.976, 0.5858], ["O", 0.3926, 0.8395, 0.6928], ["Sn", 0.7369, 0.6704, 0.1292], ["Sc", 0.1488, 0.3831, 0.7222], ["O", 0.8413, 0.9536, 0.9545], ["O", 0.7123, 0.4999, 0.1237], ["Sc", 0.176, 0.249, 0.0847], ["O", 0.6382, 0.9632, 0.8123], ["O", 0.1449, 0.5353, 0.1898], ["O", 0.4142, 0.7975, 0.9185], ["Sc", 0.5575, 0.805, 0.6253], ["Sc", 0.9836, 0.1278, 0.5926], ["Sn", 0.2883, 0.7735, 0.3619], ["Sc", 0.1769, 0.4242, 0.3344], ["Sc", 0.9339, 0.1398, 0.02], ["Sc", 0.4085, 0.8047, 0.0898], ["O", 0.3632, 0.2518, 0.0517], ["O", 0.9961, 0.2943, 0.0653], ["O", 0.7301, 0.4646, 0.7183], ["O", 0.6593, 0.6793, 0.5436], ["Sc", 0.5057, 0.0386, 0.3788], ["O", 0.008, 0.7663, 0.5855], ["O", 0.6899, 0.6436, 0.2914], ["Sn", 0.9238, 0.4159, 0.5014], ["O", 0.5121, 0.9767, 0.5706], ["O", 0.1764, 0.722, 0.7525], ["O", 0.753, 0.8668, 0.6187], ["O", 0.0727, 0.8376, 0.01], ["Sc", 0.6682, 0.2136, 0.5131], ["O", 0.9016, 0.2882, 0.6218], ["O", 0.32, 0.9598, 0.074], ["O", 0.4274, 0.762, 0.2664], ["O", 0.5717, 0.2094, 0.6595], ["Sn", 0.1637, 0.9855, 0.9972], ["O", 0.7461, 0.6966, 0.9427], ["O", 0.8113, 0.1595, 0.8516], ["Sn", 0.5703, 0.7204, 0.3767], ["O", 0.6799, 0.104, 0.3855], ["O", 0.8453, 0.5644, 0.5233], ["O", 0.1234, 0.2206, 0.6667], ["O", 0.9206, 0.8065, 0.7894], ["O", 0.1591, 0.1569, 0.9229], ["O", 0.8129, 0.4166, 0.9365]]}, "run_times": ["r²SCAN and HSE06 on the channel's crystal in our DFT code (8 atoms): 8 s on 16 vCPUs (Intel Xeon).", "melt, quench and vibrations of the glass with PET-MAD, 6 runs (108 atoms): 2,103 to 2,204 s each on 4 vCPUs (AMD EPYC).", "r²SCAN relaxation of the glass in our DFT code, 6 runs (108 atoms): 97 to 537 s each on 16 vCPUs (AMD EPYC).", "levels of the glass in our DFT code, once with HSE06 and twice with dielectric-dependent PBE0, 6 runs (108 atoms): 332 to 601 s each on 16 vCPUs (AMD EPYC, Intel Xeon).", "melt and quench of the insulator on the channel with PET-MAD, 10 runs (280 atoms): 701 to 1,412 s each on 16 vCPUs (AMD EPYC, Intel Xeon).", "r²SCAN relaxation of the stack in our DFT code, 10 runs (376 atoms): 295 to 664 s each on 16 vCPUs (AMD EPYC, Intel Xeon)."]}